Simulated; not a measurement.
{"material": "amorphous Y₀.₈Si₀.₂O₁.₆ on GaN", "family": "amorphous insulators on GaN and silicon carbide", "design": {"channel": "GaN", "host": "Y", "guest": "Si", "share": 0.2, "nitrogen": 0}, "what": "one cell of amorphous Y₀.₈Si₀.₂O₁.₆", "formula": "Y32O64Si8", "method": "Quenched from the melt with the learned potential PET-MAD, which also gave the vibrations, and relaxed with its cell in r²SCAN (our DFT code). The gap with vibrations is from one snapshot, so its difference from the gap at rest is noisy. A gap is at Γ. It passes over one filled level for every 20 anions, and up to as many empty ones that are spread over fewer than ten atoms. The optical permittivity is from r²SCAN in VASP.", "check_against_measurements": {"summary": "Barriers for holes were compared with 18 photoemission values from three groups, mostly of simple oxides on GaN. A change of insulator within one group's values was 0.63 eV off, against 1.03 eV for predicting no change, but among the metal oxides alone it was hardly better than predicting no change. Barriers for electrons failed the same check (1.6 eV off, no better than no change), and oxynitrides, the interface's own dipole and the other properties are unchecked.", "properties": {"barrier for holes": {"bar": "missed, with an error in a change of 0.63 eV, where 0.5 was allowed and predicting no change gives 1.03", "least_change_taken_as_resolved": "0.65 eV"}}, "failed": {"barrier for electrons": "an error in a change of 1.63 eV, against a bar of 0.50 and 1.60 for predicting no change"}}, "known_limit": "Against 12 measured cases on GaN and SiC, ten of this method's conduction edges were within about 0.8 eV, as often high as low. MgO's was about 3 eV too low, and that of an oxide of Al and Ti 1.5 eV too high. So a change in the barrier for electrons between insulators was no better than predicting none.", "caveats": ["By our own rule, a cell is partly crystallised if its cations' strongest Bragg peak is over half a perfect crystal's. Glassy ones have 0.15 to 0.4 of it, and some lie between.", "The hybrid's gaps of these glasses can miss those of real films by about 2 eV either way. Silica's is 9.9 eV against a measured 8.9 (Afanas'ev and Stesmans, 2000), and MgO's barriers on GaN are 2.3 eV for holes and 0.1 for electrons, against a measured 1.2 and 2.8 (Supardan and colleagues, 2019)."], "quench_ps": 13.8, "partly_crystallised": false, "density_g_cm3": 4.431, "optical_permittivity_zz": 3.385, "gap_ev": {"r2scan": 4.294, "hse06": 5.314, "dielectric_dependent_pbe0": 6.459, "dielectric_dependent_pbe0_with_vibrations": 6.238}, "cations": {"Si": {"anions_around": 4.0, "median_bond_angstrom": 1.635}, "Y": {"anions_around": 6.438, "median_bond_angstrom": 2.307}}, "largest_force_left_ev_angstrom": 0.044, "structure_from_learned_potential": {"lattice_angstrom": [[11.552, 0.0, 0.0], [0.0, 11.552, 0.0], [0.0, 0.0, 11.552]], "sites_fractional": [["Si", 0.5126, 0.8228, 0.3999], ["O", 0.948, 0.0964, 0.213], ["O", 0.7144, 0.3835, 0.8608], ["Y", 0.5495, 0.6905, 0.6678], ["Y", 0.7073, 0.9326, 0.5326], ["O", 0.0777, 0.3524, 0.1141], ["O", 0.5759, 0.1015, 0.5739], ["Y", 0.8918, 0.3713, 0.7826], ["O", 0.4192, 0.91, 0.3435], ["O", 0.2357, 0.9116, 0.1627], ["O", 0.9396, 0.6589, 0.4613], ["Y", 0.8258, 0.1935, 0.3343], ["O", 0.27, 0.8192, 0.5733], ["O", 0.0803, 0.5515, 0.2355], ["Y", 0.7229, 0.2394, 0.0008], ["Si", 0.2915, 0.2141, 0.1187], ["Y", 0.0401, 0.181, 0.063], ["O", 0.6471, 0.8491, 0.361], ["Si", 0.288, 0.691, 0.6245], ["Y", 0.8558, 0.7794, 0.7246], ["O", 0.9689, 0.894, 0.5978], ["Si", 0.7921, 0.4508, 0.1917], ["Y", 0.5591, 0.0557, 0.7719], ["O", 0.3742, 0.0154, 0.7195], ["O", 0.7008, 0.1511, 0.8414], ["O", 0.5398, 0.551, 0.8267], ["O", 0.7843, 0.7476, 0.9033], ["Y", 0.7257, 0.5667, 0.9186], ["O", 0.9744, 0.876, 0.8368], ["O", 0.0304, 0.7051, 0.0731], ["O", 0.0293, 0.9996, 0.9963], ["O", 0.2387, 0.1557, 0.5972], ["Y", 0.0633, 0.0623, 0.5964], ["Y", 0.2133, 0.7396, 0.0977], ["O", 0.7873, 0.0247, 0.3949], ["Y", 0.74, 0.9647, 0.2183], ["O", 0.619, 0.5198, 0.5848], ["O", 0.9692, 0.1941, 0.4633], ["Y", 0.8547, 0.0516, 0.8481], ["Si", 0.9845, 0.3009, 0.5541], ["O", 0.7534, 0.9539, 0.7204], ["Si", 0.0911, 0.9437, 0.8815], ["Y", 0.5409, 0.2551, 0.2388], ["Y", 0.9087, 0.8316, 0.0208], ["Y", 0.6395, 0.697, 0.2184], ["O", 0.546, 0.8254, 0.7927], ["Y", 0.5552, 0.3826, 0.7415], ["O", 0.6829, 0.3759, 0.1423], ["O", 0.386, 0.6108, 0.5619], ["Y", 0.0509, 0.5145, 0.0369], ["Y", 0.1102, 0.9955, 0.2743], ["Y", 0.8045, 0.5635, 0.5501], ["Y", 0.3475, 0.996, 0.522], ["O", 0.4922, 0.4417, 0.2724], ["O", 0.0346, 0.458, 0.8536], ["O", 0.3374, 0.6883, 0.7582], ["O", 0.8109, 0.7875, 0.1806], ["O", 0.1919, 0.1758, 0.2123], ["O", 0.2843, 0.3701, 0.7167], ["O", 0.4122, 0.1444, 0.1441], ["O", 0.1616, 0.9842, 0.4549], ["O", 0.6857, 0.1482, 0.1802], ["O", 0.2851, 0.4283, 0.3504], ["O", 0.1597, 0.6335, 0.6239], ["O", 0.3434, 0.5793, 0.1647], ["O", 0.8351, 0.5721, 0.7405], ["O", 0.7746, 0.9739, 0.0048], ["Y", 0.9433, 0.6741, 0.2707], ["O", 0.2273, 0.5752, 0.9583], ["O", 0.7242, 0.7419, 0.5941], ["Y", 0.4224, 0.6002, 0.9784], ["Y", 0.4948, 0.5112, 0.4492], ["O", 0.3901, 0.7765, 0.0146], ["O", 0.1885, 0.8533, 0.9175], ["O", 0.5061, 0.6848, 0.3648], ["O", 0.8502, 0.5107, 0.0746], ["O", 0.4723, 0.2287, 0.8048], ["O", 0.5857, 0.8739, 0.1478], ["O", 0.3396, 0.3491, 0.139], ["O", 0.641, 0.254, 0.4053], ["O", 0.0533, 0.8188, 0.31], ["O", 0.7586, 0.5571, 0.2815], ["Y", 0.1914, 0.5207, 0.7805], ["Y", 0.3625, 0.8677, 0.8397], ["O", 0.8742, 0.3845, 0.5766], ["O", 0.5118, 0.8509, 0.5394], ["O", 0.4262, 0.1757, 0.4125], ["O", 0.1236, 0.0431, 0.7884], ["Y", 0.6235, 0.8465, 0.9643], ["O", 0.8998, 0.2275, 0.9393], ["Y", 0.0871, 0.3843, 0.2957], ["Y", 0.4159, 0.9523, 0.1335], ["Y", 0.2901, 0.182, 0.7914], ["Si", 0.3569, 0.4578, 0.2308], ["O", 0.6024, 0.6486, 0.0405], ["O", 0.4829, 0.9853, 0.9455], ["O", 0.0971, 0.3696, 0.5047], ["O", 0.9957, 0.2347, 0.6803], ["Si", 0.538, 0.2101, 0.4923], ["O", 0.8828, 0.37, 0.2661], ["O", 0.2385, 0.1928, 0.9895], ["Y", 0.0804, 0.7875, 0.4956], ["Y", 0.2825, 0.3188, 0.5319], ["O", 0.4867, 0.3277, 0.559]]}, "structure_after_r2scan": {"lattice_angstrom": [[11.97, -0.212, 0.316], [-0.212, 11.384, 0.351], [0.316, 0.351, 11.282]], "sites_fractional": [["Si", 0.517, 0.814, 0.3999], ["O", 0.8676, 0.1446, 0.1627], ["O", 0.7412, 0.3864, 0.904], ["Y", 0.5504, 0.6627, 0.6742], ["Y", 0.6904, 0.9327, 0.5326], ["O", 0.0305, 0.3573, 0.1221], ["O", 0.5777, 0.1021, 0.5679], ["Y", 0.8959, 0.3822, 0.7894], ["O", 0.4343, 0.9057, 0.3395], ["O", 0.2595, 0.9045, 0.1665], ["O", 0.948, 0.6595, 0.4664], ["Y", 0.805, 0.2237, 0.3271], ["O", 0.2898, 0.7923, 0.5346], ["O", 0.0919, 0.5616, 0.2285], ["Y", 0.7491, 0.2146, 0.0206], ["Si", 0.2757, 0.2191, 0.1112], ["Y", 0.0314, 0.1917, 0.0479], ["O", 0.6482, 0.8525, 0.3603], ["Si", 0.3076, 0.6644, 0.5985], ["Y", 0.8601, 0.7835, 0.7235], ["O", 0.9984, 0.8793, 0.6084], ["Si", 0.7819, 0.4645, 0.2265], ["Y", 0.5556, 0.0784, 0.7678], ["O", 0.3821, 0.0086, 0.7106], ["O", 0.7048, 0.1906, 0.8039], ["O", 0.5548, 0.525, 0.8429], ["O", 0.7953, 0.7534, 0.9114], ["Y", 0.7241, 0.5701, 0.9334], ["O", 0.9739, 0.9149, 0.8413], ["O", 0.0264, 0.7217, 0.0731], ["O", 0.0546, 0.9934, 0.0277], ["O", 0.2491, 0.1659, 0.5902], ["Y", 0.0923, 0.0564, 0.6057], ["Y", 0.2126, 0.7256, 0.1156], ["O", 0.7698, 0.046, 0.392], ["Y", 0.7334, 0.9807, 0.2144], ["O", 0.6311, 0.4994, 0.6002], ["O", 0.9597, 0.2257, 0.4228], ["Y", 0.8487, 0.0743, 0.8046], ["Si", 0.968, 0.2897, 0.5469], ["O", 0.7337, 0.9466, 0.7283], ["Si", 0.0968, 0.9574, 0.892], ["Y", 0.5146, 0.2422, 0.2302], ["Y", 0.9073, 0.8493, 0.0258], ["Y", 0.6548, 0.7038, 0.2175], ["O", 0.5332, 0.7626, 0.8262], ["Y", 0.6012, 0.365, 0.7618], ["O", 0.7187, 0.3497, 0.1767], ["O", 0.3994, 0.5715, 0.5518], ["Y", 0.0382, 0.5313, 0.0407], ["Y", 0.1429, 0.9863, 0.2642], ["Y", 0.8076, 0.5625, 0.5532], ["Y", 0.3579, 0.9894, 0.5112], ["O", 0.4709, 0.4254, 0.2727], ["O", 0.0295, 0.4752, 0.859], ["O", 0.3445, 0.6769, 0.7374], ["O", 0.8225, 0.805, 0.2002], ["O", 0.1674, 0.1837, 0.205], ["O", 0.2612, 0.3667, 0.7331], ["O", 0.3813, 0.1383, 0.1396], ["O", 0.1796, 0.9793, 0.452], ["O", 0.6252, 0.1242, 0.154], ["O", 0.2584, 0.4132, 0.3441], ["O", 0.1809, 0.6045, 0.6077], ["O", 0.3437, 0.5805, 0.1686], ["O", 0.8344, 0.5758, 0.7449], ["O", 0.7782, 0.9997, 0.9865], ["Y", 0.9538, 0.6777, 0.2719], ["O", 0.2184, 0.5835, 0.9707], ["O", 0.7276, 0.7407, 0.6001], ["Y", 0.4355, 0.6091, 0.9827], ["Y", 0.5387, 0.4881, 0.4368], ["O", 0.3808, 0.7788, 0.0212], ["O", 0.189, 0.8597, 0.8983], ["O", 0.5152, 0.6783, 0.3624], ["O", 0.8284, 0.5571, 0.1165], ["O", 0.472, 0.2348, 0.8071], ["O", 0.6, 0.8693, 0.1323], ["O", 0.3286, 0.3528, 0.1301], ["O", 0.6272, 0.2775, 0.3968], ["O", 0.0763, 0.8103, 0.306], ["O", 0.7042, 0.5384, 0.3215], ["Y", 0.1967, 0.5241, 0.7946], ["Y", 0.3663, 0.853, 0.8356], ["O", 0.8707, 0.3779, 0.5896], ["O", 0.5137, 0.8349, 0.5441], ["O", 0.4417, 0.1521, 0.3994], ["O", 0.1349, 0.0679, 0.7995], ["Y", 0.6383, 0.8562, 0.9438], ["O", 0.9139, 0.2217, 0.9109], ["Y", 0.0751, 0.381, 0.3023], ["Y", 0.4337, 0.948, 0.1259], ["Y", 0.2948, 0.1854, 0.7874], ["Si", 0.3448, 0.4516, 0.232], ["O", 0.5995, 0.645, 0.0502], ["O", 0.4952, 0.9774, 0.9283], ["O", 0.087, 0.3612, 0.5242], ["O", 0.9617, 0.186, 0.6559], ["Si", 0.5305, 0.2104, 0.4867], ["O", 0.882, 0.4241, 0.31], ["O", 0.2275, 0.2108, 0.9809], ["Y", 0.0994, 0.7732, 0.4965], ["Y", 0.2709, 0.3541, 0.5429], ["O", 0.4687, 0.3179, 0.5508]]}, "run_times": ["r²SCAN and HSE06 on the channel's crystal in our DFT code (4 atoms): 11 s on 16 vCPUs (Intel Xeon).", "melt, quench and vibrations of the glass with PET-MAD, 6 runs (104 atoms): 2,905 to 3,006 s each on 4 vCPUs (AMD EPYC).", "r²SCAN relaxation of the glass in our DFT code, 6 runs (104 atoms): 149 to 583 s each on 16 vCPUs (AMD EPYC, Intel Xeon).", "levels of the glass in our DFT code, once with HSE06 and twice with dielectric-dependent PBE0, 6 runs (104 atoms): 224 to 432 s each on 16 vCPUs (AMD EPYC, Intel Xeon).", "melt and quench of the insulator on the channel with PET-MAD, 10 runs (281 atoms): 1,035 to 2,093 s each on 16 vCPUs (AMD EPYC).", "r²SCAN relaxation of the stack in our DFT code, 10 runs (371 atoms): 319 to 1,442 s each on 16 vCPUs (AMD EPYC, Intel Xeon)."]}